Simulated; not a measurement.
{"material": "amorphous SiO₂/largely crystalline HfO₂ with an oxide layer of 75% Te and 25% Dy", "family": "dipole layers between amorphous silica and largely crystalline hafnia", "design": {"dopant": "Te", "codopant": "Dy", "share": 25}, "added_cations_1e14_per_cm2": {"Dy": 1.81, "Te": 5.44}, "method": "Learned potentials made this structure. NEP89 quenched the two films, and PET-MAD relaxed them, and then, with every mass set to 25 u, melted the middle of the stack at 5000 K, held it at 3200 K for 4.5 ps, cooled it to 1400 K in 9 ps and then to 100 K, and relaxed it. r²SCAN in our DFT code at 500 eV (PAW, Γ point, dipole correction) then relaxed it for up to 12 steps, towards 0.12 eV/Å. Atoms tagged 0 stayed where the potentials put them, and those tagged 2 moved as one body. The undoped stacks' and crystalline oxides' values were calculated beforehand in our DFT code, with the same PAW files. A threshold shift is the vacuum step of a blank, which is the same stack with a layer of HfO₂, less this stack's. The learned potential is poor for open 4f shells, so it melted Y in place of Dy, and only the DFT relaxation tells the two apart. There Dy is trivalent, with its 4f electrons held in the core, so their levels are left out of the gap.", "check_against_measurements": "This method missed its check: for six elements, differences between mean shifts were 0.32 V off, where 0.25 was allowed and predicting no change gives 0.44. That supports a large change's direction, and not its size. The other quantities are unchecked. Measured with Dy alone, in other stacks: about −0.25 V from a 1 nm cap, of which an unknown share reached the interface (Van Elshocht et al., Journal of Vacuum Science and Technology B 27, 209, 2009). No measured shift was compared for Te.", "limits": "There is no silicon channel, gate metal or fixed charge, and the layer was put at the interface by hand. The potentials have no explicit long-range electrostatics. PET-MAD's energies favour large dipoles more than r²SCAN's do, so it probably exaggerates differences between layers. The slab's free faces can set its gap. The melt's height is fixed by an assumed volume for each oxide, which the added thickness mostly repeats.", "note": "This is one small glass. Its step scatters from glass to glass by 0.6 to 1.2 V, depending on the layer, so only the mean of many is a prediction. A state's shares are as our DFT code divides it among the atoms, and another division would give other shares.", "caution": "Some of these results are doubtful; see the notes after them.", "zero_of_the_shifts": "The blank only adds HfO₂ to HfO₂, which should shift nothing, yet its vacuum step lies 0.26 ± 0.05 V from that of the stack with no layer, for an unknown cause. So the zero of these shifts is unsure by about that much, and those from the blank were mostly more negative than the measured ones.", "threshold_shift_of_all_cells_V": {"mean": -0.775, "standard_error": 0.076, "cells": 127, "mean_from_the_stack_with_no_layer": -0.503}, "r2SCAN": {"vacuum_step_hafnia_less_silica_eV": -0.408, "slab_gap_eV": 2.459, "highest_filled_state_shares": {"O": 0.79, "Si": 0.01, "Hf": 0.02, "Te": 0.18, "Dy": 0.0}, "lowest_empty_state_shares": {"O": 0.4, "Si": 0.02, "Hf": 0.0, "Te": 0.57, "Dy": 0.01}, "threshold_shift_V": -0.608, "largest_force_left_eV_per_angstrom": 0.486, "dopants": {"Dy": {"effective_coordination_number": 6.06, "oxygen_bond_angstrom": 2.284, "share_of_its_oxygens_on_Si": 0.29, "share_of_its_oxygens_on_Hf": 0.5}, "Te": {"effective_coordination_number": 3.35, "oxygen_bond_angstrom": 1.915, "share_of_its_oxygens_on_Si": 0.35, "share_of_its_oxygens_on_Hf": 0.45}}, "Si_O_Si_bridges": 43, "oxygens_on_one_Si": 10, "O_O_bonds": 0}, "structure_from_the_learned_potentials": {"cell_angstrom": [10.5, 10.5, 30.0], "elements": "O Si O O O Si Si Si Si O O Si O O O O Si O O O O O O Si O Si O O O O O Si O O O O Si O O Si O O Si O Si Si O O O Si Si Si Si O Si Si O Si O O O Si Si O O O O O O O O O O Hf O O O Hf Hf Hf O O O Hf O O O O Hf Hf Hf Hf O Hf Hf O O O O O Hf Hf O O O Hf Hf Hf O O O O O O O Hf O O O O O O O Hf O O Hf Hf Hf O O Hf O O O O Hf O O O O O O Hf O O O O Te O O O O O O Te O Dy O O Te Te Te Dy O Te O", "tags": "10011101111111000001100011010111011110101011100001010001110100000111000122221112212121111111212211222121222122221112111221121212211122112211221211111111111111111111111", "positions_angstrom": [[5.229, 9.998, 13.227], [4.524, 10.298, 5.887], [1.972, 4.996, 6.433], [3.192, 0.095, 9.687], [1.923, 5.602, 11.719], [3.746, 0.169, 13.156], [3.104, 3.962, 7.003], [0.251, 5.6, 11.509], [6.73, 0.096, 13.128], [1.144, 8.943, 10.014], [7.704, 5.153, 11.175], [0.245, 6.955, 13.945], [1.049, 0.893, 10.968], [8.056, 2.698, 10.285], [4.598, 0.019, 7.525], [3.506, 0.895, 5.224], [0.924, 6.164, 6.898], [7.426, 4.479, 6.28], [9.435, 8.549, 8.597], [2.736, 9.832, 12.14], [7.791, 9.376, 12.987], [1.912, 10.171, 6.829], [0.801, 6.593, 8.467], [9.848, 1.529, 6.231], [10.171, 5.76, 13.016], [6.777, 5.926, 12.265], [3.828, 8.836, 5.663], [9.314, 1.568, 12.246], [4.62, 3.964, 6.336], [1.264, 3.099, 12.729], [4.998, 6.411, 9.208], [0.163, 7.783, 9.403], [3.237, 8.404, 8.181], [7.096, 1.041, 14.443], [7.553, 6.724, 13.469], [3.433, 7.578, 11.016], [2.039, 10.114, 10.692], [7.57, 10.186, 7.48], [5.774, 4.914, 13.091], [2.565, 8.672, 6.707], [9.626, 8.049, 14.304], [9.697, 3.078, 6.638], [8.277, 1.286, 10.984], [5.27, 8.956, 9.74], [4.947, 7.493, 10.377], [2.15, 1.126, 6.107], [9.974, 0.565, 7.544], [9.91, 5.659, 6.514], [6.497, 2.114, 6.867], [4.741, 4.804, 9.26], [7.138, 0.727, 6.297], [8.005, 8.177, 14.064], [8.919, 4.444, 6.986], [8.658, 4.427, 8.604], [4.135, 9.626, 8.81], [8.596, 4.2, 10.186], [6.899, 0.914, 11.74], [2.692, 6.977, 12.314], [6.092, 4.233, 8.482], [2.992, 0.063, 14.58], [2.488, 2.455, 7.003], [8.942, 10.105, 8.362], [6.124, 3.7, 6.939], [1.508, 7.546, 6.224], [8.492, 1.073, 5.452], [6.027, 7.138, 11.503], [8.722, 0.198, 9.877], [10.237, 6.939, 10.724], [3.309, 4.565, 8.468], [6.03, 0.002, 5.351], [0.724, 1.404, 5.374], [4.573, 4.26, 10.731], [3.564, 2.629, 22.958], [5.314, 3.746, 23.24], [0.068, 5.156, 22.758], [5.308, 5.117, 24.708], [1.798, 3.746, 21.202], [6.853, 0.198, 20.636], [6.978, 4.751, 20.47], [7.067, 1.163, 24.349], [7.065, 10.406, 22.767], [0.099, 9.316, 19.023], [1.813, 10.367, 24.721], [6.856, 9.537, 17.142], [7.062, 7.88, 22.95], [5.317, 9.128, 21.13], [1.66, 9.198, 21.13], [5.62, 8.05, 17.572], [1.639, 7.803, 19.654], [3.537, 10.394, 20.551], [0.272, 4.798, 20.427], [1.794, 2.086, 18.533], [3.553, 5.157, 22.758], [8.512, 2.076, 18.399], [8.818, 3.745, 23.242], [8.811, 5.12, 24.709], [1.826, 1.134, 20.428], [5.365, 3.784, 21.187], [8.82, 10.367, 24.719], [5.315, 10.368, 24.722], [5.312, 8.998, 23.25], [3.59, 4.576, 20.551], [3.562, 10.405, 22.765], [5.263, 0.261, 16.579], [0.067, 2.63, 22.96], [3.558, 6.408, 24.343], [1.815, 3.747, 23.246], [10.438, 0.277, 20.624], [0.066, 10.407, 22.761], [0.061, 7.881, 22.953], [5.318, 2.31, 24.769], [1.807, 7.56, 24.773], [7.044, 9.176, 19.287], [4.98, 5.836, 19.749], [6.89, 0.936, 18.431], [3.566, 1.16, 24.349], [7.332, 6.67, 19.973], [3.508, 8.553, 19.439], [10.287, 6.73, 19.959], [1.817, 2.31, 24.776], [5.313, 7.557, 24.771], [7.148, 3.545, 18.896], [8.596, 2.735, 16.415], [7.06, 6.41, 24.338], [8.882, 4.178, 20.999], [7.057, 5.156, 22.754], [5.42, 7.754, 19.474], [8.813, 8.998, 23.246], [0.067, 1.159, 24.349], [2.189, 6.025, 20.199], [5.152, 1.151, 20.493], [8.768, 7.963, 19.549], [7.069, 2.631, 22.955], [8.808, 7.56, 24.77], [8.825, 0.217, 17.11], [8.771, 8.211, 17.577], [1.811, 8.998, 23.246], [3.56, 7.881, 22.959], [3.901, 6.77, 13.356], [1.461, 7.374, 17.646], [1.811, 5.118, 24.72], [8.816, 2.31, 24.776], [8.946, 9.24, 21.109], [0.061, 6.412, 24.343], [5.876, 3.21, 16.043], [1.146, 0.518, 17.101], [3.424, 3.39, 18.964], [7.24, 8.655, 15.371], [0.641, 1.388, 12.78], [3.123, 1.948, 16.688], [3.54, 4.425, 14.601], [1.468, 7.679, 13.134], [10.355, 1.523, 18.98], [0.638, 3.906, 18.708], [10.134, 4.325, 10.755], [10.297, 9.547, 17.027], [3.469, 6.754, 16.028], [3.5, 3.698, 12.456], [0.733, 6.237, 15.312], [8.556, 1.262, 20.529], [4.781, 5.787, 14.763], [7.373, 2.899, 15.006], [1.97, 5.849, 16.687], [5.101, 2.214, 18.028], [3.851, 1.664, 12.634], [3.299, 0.022, 16.554], [3.468, 0.606, 18.641]]}, "structure_after_r2SCAN": {"cell_angstrom": [10.5, 10.5, 30.0], "elements": "O Si O O O Si Si Si Si O O Si O O O O Si O O O O O O Si O Si O O O O O Si O O O O Si O O Si O O Si O Si Si O O O Si Si Si Si O Si Si O Si O O O Si Si O O O O O O O O O O Hf O O O Hf Hf Hf O O O Hf O O O O Hf Hf Hf Hf O Hf Hf O O O O O Hf Hf O O O Hf Hf Hf O O O O O O O Hf O O O O O O O Hf O O Hf Hf Hf O O Hf O O O O Hf O O O O O O Hf O O O O Te O O O O O O Te O Dy O O Te Te Te Dy O Te O", "tags": "10011101111111000001100011010111011110101011100001010001110100000111000122221112212121111111212211222121222122221112111221121212211122112211221211111111111111111111111", "positions_angstrom": [[5.144, 9.835, 13.077], [4.524, 10.298, 5.887], [1.972, 4.996, 6.433], [3.198, 0.031, 9.75], [1.799, 5.597, 11.341], [3.606, -0.155, 13.321], [3.104, 3.962, 7.003], [0.157, 5.529, 11.373], [6.666, -0.123, 13.172], [1.123, 8.869, 10.046], [7.639, 5.128, 11.04], [0.256, 6.741, 13.936], [1.1, 0.884, 10.96], [7.947, 2.623, 10.316], [4.598, 0.019, 7.525], [3.506, 0.895, 5.224], [0.924, 6.164, 6.898], [7.426, 4.479, 6.28], [9.435, 8.549, 8.597], [2.577, 9.682, 12.2], [7.718, 9.149, 13.148], [1.912, 10.171, 6.829], [0.801, 6.593, 8.467], [9.848, 1.529, 6.231], [10.197, 5.619, 12.92], [6.827, 5.838, 12.232], [3.828, 8.836, 5.663], [9.398, 1.543, 12.223], [4.62, 3.964, 6.336], [1.32, 3.19, 12.614], [4.961, 6.314, 9.386], [0.118, 7.751, 9.407], [3.237, 8.404, 8.181], [6.92, 0.709, 14.551], [7.709, 6.504, 13.408], [3.521, 7.567, 11.215], [2.013, 10.039, 10.73], [7.57, 10.186, 7.48], [5.874, 4.78, 13.032], [2.565, 8.672, 6.707], [9.681, 7.876, 14.318], [9.697, 3.078, 6.638], [8.298, 1.231, 11.034], [5.264, 8.904, 9.727], [4.975, 7.48, 10.471], [2.15, 1.126, 6.107], [9.974, 0.565, 7.544], [9.91, 5.659, 6.514], [6.497, 2.114, 6.867], [4.727, 4.709, 9.303], [7.138, 0.727, 6.297], [8.049, 7.912, 14.136], [8.919, 4.444, 6.986], [8.658, 4.427, 8.604], [4.135, 9.626, 8.81], [8.526, 4.106, 10.151], [6.978, 0.741, 11.832], [2.612, 6.72, 12.224], [6.092, 4.233, 8.482], [3.071, -0.654, 14.744], [2.488, 2.455, 7.003], [8.942, 10.105, 8.362], [6.124, 3.7, 6.939], [1.508, 7.546, 6.224], [8.492, 1.073, 5.452], [6.037, 7.118, 11.618], [8.737, 0.179, 9.881], [10.065, 6.882, 10.659], [3.309, 4.565, 8.468], [6.03, 0.002, 5.351], [0.724, 1.404, 5.374], [4.55, 3.977, 10.693], [3.42, 1.071, 23.228], [5.17, 2.188, 23.509], [-0.076, 3.598, 23.028], [5.164, 3.558, 24.978], [1.634, 2.269, 21.461], [6.691, -1.298, 20.947], [6.821, 3.373, 20.805], [6.923, -0.395, 24.619], [6.921, 8.848, 23.037], [-0.019, 7.939, 19.265], [1.669, 8.808, 24.991], [6.763, 8.328, 17.452], [6.918, 6.322, 23.22], [5.18, 7.589, 21.372], [1.525, 7.672, 21.386], [5.567, 6.735, 17.696], [1.501, 6.341, 19.888], [3.39, 8.908, 20.785], [0.128, 3.394, 20.712], [1.645, 0.77, 18.934], [3.409, 3.598, 23.028], [8.381, 0.726, 18.87], [8.674, 2.186, 23.512], [8.667, 3.561, 24.979], [1.722, -0.379, 20.749], [5.205, 2.352, 21.465], [8.676, 8.809, 24.989], [5.171, 8.809, 24.992], [5.168, 7.439, 23.519], [3.438, 3.213, 20.899], [3.418, 8.847, 23.035], [5.152, -0.934, 16.846], [-0.077, 1.071, 23.23], [3.414, 4.85, 24.613], [1.671, 2.189, 23.516], [10.313, -1.198, 20.953], [-0.078, 8.849, 23.031], [-0.083, 6.323, 23.223], [5.174, 0.751, 25.039], [1.663, 6.002, 25.043], [6.893, 7.743, 19.545], [4.824, 4.45, 20.052], [6.754, -0.463, 18.815], [3.422, -0.398, 24.619], [7.209, 5.225, 20.089], [3.376, 7.091, 19.622], [10.136, 5.302, 20.107], [1.673, 0.751, 25.046], [5.169, 5.999, 25.041], [6.932, 2.11, 19.298], [8.388, 1.594, 16.92], [6.916, 4.852, 24.608], [8.735, 2.721, 21.244], [6.913, 3.597, 23.024], [5.296, 6.333, 19.625], [8.669, 7.439, 23.515], [-0.077, -0.4, 24.619], [1.997, 4.661, 20.691], [4.987, -0.337, 20.818], [8.636, 6.549, 19.705], [6.925, 1.072, 23.225], [8.664, 6.001, 25.04], [8.735, -0.984, 17.53], [8.59, 6.991, 17.75], [1.667, 7.439, 23.516], [3.416, 6.322, 23.229], [3.546, 5.799, 13.206], [1.4, 5.947, 17.855], [1.667, 3.559, 24.99], [8.672, 0.752, 25.046], [8.823, 7.705, 21.356], [-0.083, 4.853, 24.613], [5.627, 2.047, 16.72], [0.96, -0.673, 17.479], [3.279, 1.976, 19.385], [7.273, 8.054, 15.507], [0.744, 1.456, 12.746], [2.997, 0.781, 17.085], [4.146, 3.815, 14.749], [1.538, 7.445, 13.208], [10.227, 0.238, 19.496], [0.533, 2.561, 18.985], [10.055, 4.206, 10.708], [10.194, 8.362, 17.326], [3.284, 6.141, 15.869], [3.6, 3.487, 12.509], [0.606, 5.952, 15.319], [8.394, -0.251, 20.894], [4.833, 5.51, 14.689], [7.127, 2.228, 15.725], [1.866, 5.017, 16.352], [4.976, 0.871, 18.532], [3.467, 1.419, 13.005], [3.221, -1.06, 16.719], [3.352, -0.831, 18.864]]}, "notes_on_the_results": {"known_limit": "Where our DFT code holds a lanthanide's 4f shell in the core, it uses pslibrary's PAW files with an added f projector. That projector was set by agreement with VASP, so a repeat in VASP isn't wholly independent. "}, "run_times": ["melt and quench of 2 cells with the learned potential PET-MAD, 64 runs (167 atoms): 2,079 to 9,464 s each on 4 vCPUs (AMD EPYC, Intel Xeon).", "r²SCAN relaxation in our DFT code, 127 runs (167 atoms): 166 to 764 s each on 16 vCPUs (AMD EPYC, Intel Xeon).", "HSE06 single point in our DFT code, 4 runs (167 atoms): 463 to 773 s each on 16 vCPUs (AMD EPYC)."]}